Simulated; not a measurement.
{"kind": "a ferroelectric domain wall in a random alloy", "material": "Al₀.₉₂₆Y₀.₀₃₇B₀.₀₃₇N", "phase": "wurtzite (P6₃mc), whose non-polar parent has flat hexagonal layers. That phase is assumed, and needn't be the stable one, nor switch in practice", "condition": "on its own relaxed lattice", "wall": "180° wall on (10-10), the zigzag inversion boundary IDB*", "method": "Plane-wave PAW DFT at 0 K, with no applied field and no zero-point energy, in the DFT code, whose builds are named with the runs below. The main method is r²SCAN+rVV10, on whose forces the structures were relaxed. The periodic cell has 216 sites and two walls, and is 24 Å long. It holds one random arrangement (number 1), with the guests spread evenly over the planes, and its lattice is the single domain's, relaxed in the host's shape. The wall's energy is the mean of four walls, from two cells in which the domains have changed places, so that the alloy's local preference for either domain cancels. One wall was then put at four places, 2.7 Å apart, which climbing elastic bands join, with the wall held flat, so that all the rows of atoms in one plane reverse together. A wall that moves row by row meets lower barriers. The learned potential PET-MAD proposed starts and steps. It relaxed 6 shaken copies of each single domain, 11 of each place of the wall and several starting paths for each band, and DFT tried the lowest. A copy of a single domain in which a row had reversed wasn't counted, though in a rich alloy one can be lower. The values in r²SCAN, PBEsol, LDA and HSE06 are single points on the main method's structures, stretched as each one's lattice of the pure host is, which tend to agree better than separate relaxations would. In a rich alloy the pure host's stretch leaves the other methods under stress. The DFT code's energies are on a shifted 2×2×1 k-mesh, at a cutoff of 540 eV (510 in HSE06). Its search for lower electronic states was on for each of those points, which were closed shells, without spin.", "numerical_checks": "One arrangement in a small cell is only a sample. Along one series of AlScN the wall's energy strayed from a smooth trend by up to about 20%. Barriers hold only for the cell that is named, since in AlN eight lone defects' effects on one changed by 100% of their mean size, on average, in a cell of twice the area.", "series": ["The 180° wall on (10-10), the zigzag inversion boundary IDB*, in AlN alloyed with Y and B in the ratio 1:1, in arrangement 1, changing the share of its Al that is replaced", "The 180° wall on (10-10), the zigzag inversion boundary IDB*, in AlN with about 8% of its Al replaced, in arrangement 1, changing the guests"], "lab_check": "No measured barrier or binding energy was found, nor any directly measured wall energy, so those are unchecked. The main method met five of six marks on walls' structure and gap, which were set beforehand. At GaN's (10-10) wall one domain's Ga layers lie 7.5 pm along c from the other's N layers, against a measured 8 ± 1 (7% less), and the wall expands by 4.7 pm, against 0 ± 4, which is the miss (1.7% of the planes' spacing; Labat et al., doi:10.1021/acsnano.5b03857). That plane is lower than (11-20), as is seen. The gap there is unchanged within 0.4%, where luminescence suggests a fall of 0.55% (arXiv:1607.04036). That met its mark only barely, so small changes of a gap shouldn't be trusted. In GaN with 31% Sc, the steps between facing columns are 2% larger for the metals, and 15% smaller for N, than those imaged in a film that its authors modelled at that share (arXiv:2312.08645).", "wall_energy_mJ_per_m2": {"r²SCAN+rVV10": 234, "r²SCAN": 222, "PBEsol": 229, "LDA": 242, "HSE06": 224}, "mean_barrier_of_the_three_steps_in_both_directions_mJ_per_m2": {"r²SCAN+rVV10": 524, "r²SCAN": 523, "PBEsol": 481, "LDA": 507, "HSE06": 519}, "agreement": "The methods agree on the sign of the wall's energy, and span 8% of the largest value. The methods agree on the sign of the mean barrier to one step of the wall, and span 8% of the largest value.", "frame": "The wall lies in the xy plane, with the domain A above it and B below, and a step moves it upwards, so that B grows. From the non-polar parent, A's cations are shifted against its anions towards +x, and B's towards −x, and at a 90° wall both towards +z as well. A row is a line of atoms along x.", "steps": [{"band": 1, "cations_in_the_rows_that_reverse": {"Al": 12}, "barrier_upwards_and_downwards_eV": {"r²SCAN+rVV10": [2.965, 3.089], "r²SCAN": [2.965, 3.087], "PBEsol": [2.745, 2.855], "LDA": [2.846, 2.96], "HSE06": [2.931, 3.047]}}, {"band": 2, "cations_in_the_rows_that_reverse": {"Al": 11, "B": 1}, "barrier_upwards_and_downwards_eV": {"r²SCAN+rVV10": [2.829, 2.713], "r²SCAN": [2.815, 2.707], "PBEsol": [2.632, 2.52], "LDA": [2.74, 2.618], "HSE06": [2.793, 2.684]}}, {"band": 3, "cations_in_the_rows_that_reverse": {"Al": 11, "Y": 1}, "barrier_upwards_and_downwards_eV": {"r²SCAN+rVV10": [3.165, 3.452], "r²SCAN": [3.18, 3.451], "PBEsol": [2.885, 3.172], "LDA": [2.985, 3.291], "HSE06": [3.13, 3.416]}}], "in_r²SCAN+rVV10": {"lattice_Å": {"a": 3.112, "c": 4.967}, "shift_between_the_domains_as_a_share_of_the_pure_host's": 0.993, "wall's_area_in_the_cell_Å2": 92.8, "pure_host's_wall_energy_mJ_per_m2": 257, "bonds_and_charges": {"about": "An ion's neighbours are the counter-ions within 1.27 times the mean of its three shortest bonds.", "in_a_single_domain": {"Al": {"ions_by_number_of_neighbours": {"4": 100}, "shortest_mean_longest_bond_Å": [1.837, 1.893, 1.968], "least_and_most_Bader_charge": [2.49, 2.5]}, "N": {"least_and_most_Bader_charge": [-2.51, -2.29]}, "Y": {"ions_by_number_of_neighbours": {"4": 4}, "shortest_mean_longest_bond_Å": [2.148, 2.172, 2.211], "least_and_most_Bader_charge": [1.96, 1.97]}, "B": {"ions_by_number_of_neighbours": {"4": 4}, "shortest_mean_longest_bond_Å": [1.605, 1.678, 1.788], "least_and_most_Bader_charge": [2.17, 2.18]}}, "within_2.9_Å_of_the_walls": {"Al": {"ions_by_number_of_neighbours": {"4": 45}, "shortest_mean_longest_bond_Å": [1.823, 1.887, 2.021], "least_and_most_Bader_charge": [2.48, 2.51]}, "N": {"least_and_most_Bader_charge": [-2.51, -2.36]}, "Y": {"ions_by_number_of_neighbours": {"5": 1}, "shortest_mean_longest_bond_Å": [2.135, 2.286, 2.708], "least_and_most_Bader_charge": [1.97, 1.97]}, "B": {"ions_by_number_of_neighbours": {"4": 2}, "shortest_mean_longest_bond_Å": [1.616, 1.669, 1.71], "least_and_most_Bader_charge": [2.18, 2.2]}}}}, "gap_on_the_k-mesh,_which_misses_Γ,_in_a_single_domain_and_with_the_walls_eV": {"r²SCAN+rVV10": [5.09, 4.92], "HSE06": [5.91, 5.76]}, "structure_in_r²SCAN+rVV10": {"about": "The atoms within 2.9 Å of the plane where the domains were joined, in Å.", "cell": [[9.934, 0.0, 0.0], [0.0, 9.337, 0.0], [0.018, 1.551, 24.317]], "atoms": ["Al -0.352 6.230 -1.744", "N 2.715 6.230 -1.778", "Al -0.343 0.003 -1.753", "N 2.725 0.016 -1.871", "Al -0.349 3.099 -1.770", "N 2.721 3.085 -1.814", "Al 4.609 6.171 -1.740", "N 7.705 6.228 -1.756", "Al 4.612 0.050 -1.784", "N 7.708 0.003 -1.774", "Al 4.608 3.109 -1.803", "N 7.688 3.103 -1.827", "Al 2.190 7.828 -0.911", "N 0.271 7.785 -0.898", "Al 2.182 1.522 -0.905", "N 0.264 1.557 -0.895", "Al 2.141 4.649 -0.935", "N 0.224 4.659 -0.918", "Al 7.082 7.787 -0.927", "N 5.159 7.790 -0.956", "Al 7.075 1.567 -0.947", "N 5.158 1.578 -0.906", "Al 7.101 4.648 -0.939", "N 5.179 4.630 -0.886", "Al 0.371 7.819 0.978", "N 2.313 7.962 1.026", "Al 0.364 1.517 0.977", "N 2.306 1.377 1.026", "Al 0.321 4.656 0.956", "N 2.244 4.649 0.950", "Al 5.208 7.802 0.939", "N 7.147 7.795 0.958", "Al 5.230 1.550 0.949", "N 7.165 1.577 0.908", "Al 5.297 4.645 0.971", "N 7.226 4.638 0.924", "B 2.869 9.349 1.786", "N -0.296 9.334 1.820", "Al 2.820 3.058 1.824", "N -0.249 3.086 1.814", "Al 2.823 6.257 1.791", "N -0.237 6.239 1.807", "Al 7.760 9.381 1.748", "N 4.485 9.347 1.772", "Al 7.784 3.090 1.811", "N 4.702 3.097 1.838", "Al 7.782 6.205 1.761", "N 4.689 6.220 1.780"]}, "run_times": ["r²SCAN+rVV10 relaxation of the unit cell, with starts or steps proposed by the learned potential PET-MAD, and its Berry phases (4 atoms): 26 s on 8 vCPUs (AMD EPYC).", "r²SCAN+rVV10 relaxations and elastic bands of a clean wall in the DFT code, with starts or steps proposed by the learned potential PET-MAD (36 atoms): 259 s on 8 vCPUs (AMD EPYC).", "r²SCAN+rVV10 single points, with a search for lower electronic states (36 atoms): 39 s on 8 vCPUs (AMD EPYC).", "r²SCAN+rVV10 relaxations of the alloy's two single domains, in the DFT code, with starts or steps proposed by the learned potential PET-MAD (216 atoms): 595 s on 16 vCPUs (Intel Xeon).", "r²SCAN+rVV10 relaxations of the alloy with the wall at one place, in the DFT code, with starts or steps proposed by the learned potential PET-MAD, 5 runs (216 atoms): 129 to 349 s each on 16 vCPUs (Intel Xeon).", "r²SCAN+rVV10 elastic bands of one step of the wall, in the DFT code, with starts or steps proposed by the learned potential PET-MAD, 3 runs (216 atoms): 866 to 1,078 s each on 16 vCPUs (AMD EPYC, Intel Xeon).", "r²SCAN+rVV10 single points, with a search for lower electronic states (216 atoms): 1,122 s on 16 vCPUs (Intel Xeon).", "r²SCAN relaxation of the unit cell, with starts or steps proposed by the learned potential PET-MAD, and its Berry phases (4 atoms): 22 s on 8 vCPUs (AMD EPYC).", "r²SCAN single points, with a search for lower electronic states (216 atoms): 739 s on 16 vCPUs (AMD EPYC).", "PBEsol relaxation of the unit cell, with starts or steps proposed by the learned potential PET-MAD, and its Berry phases (4 atoms): 20 s on 8 vCPUs (AMD EPYC).", "PBEsol single points, with a search for lower electronic states (216 atoms): 607 s on 16 vCPUs (Intel Xeon).", "LDA relaxation of the unit cell, with starts or steps proposed by the learned potential PET-MAD, and its Berry phases (4 atoms): 17 s on 8 vCPUs (AMD EPYC).", "LDA single points, with a search for lower electronic states (216 atoms): 159 s on 16 vCPUs (AMD EPYC).", "HSE06 relaxation of the unit cell, with starts or steps proposed by the learned potential PET-MAD (4 atoms): 19 s on 8 vCPUs (AMD EPYC).", "HSE06 single points, with a search for lower electronic states (216 atoms): 8,644 s on 16 vCPUs (Intel Xeon)."]}